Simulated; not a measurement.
{"material": "TiAl(101) on WO₃(001) (monoclinic tungsten trioxide structure)", "family": "metal films on ceramics with which they would react", "design": {"metal": "TiAl(101)", "substrate": "WO3(001)"}, "interface": "TiAl(101) on WO₃(001) (monoclinic tungsten trioxide structure)", "metal_structure": "L1₀", "model": "A clean film on a clean face, at 0 K. It is strained to a common cell with at least six of its atoms to a layer, and never to a smaller one or a multiple of that, even where the two lattices match, so it usually meets the face at many different sites. The work of adhesion is the work to part them, or twice the metal's surface energy if that is less. The contact angle follows from it by the Young–Dupré equation.", "method": "r²SCAN+rVV10 with PAW at 450 eV, in the DFT code. The learned potential PET-MAD searched for the face's reconstruction and the film's placing, and DFT relaxed the lowest that it found, with the ceramic's lower half held and the film's outer layers rigid. There is no dipole correction. Each material's crystal and surface energy, and an insulator's band edges, were calculated once beforehand, and aren't among this design's timed runs.", "check_against_measurements": {"summary": "This method failed its check. On 45 pairs that would react, changes in the work of adhesion were 1.3 J/m² from those of liquid drops, mostly read at second hand, where 0.45 was allowed and predicting none gives 0.94. Under half of the large changes had the right sign. The drops' works were divided by 0.78, for temperature. A real drop lies on the products of its reaction, while this film lies on the unreacted crystal. The angle was not scored, and the height and any barrier are unchecked.", "properties": {}}, "warnings": ["To fit the cell, the film is strained by over 7% in one direction, far more than a thick film would hold. The work to part is that strained film's, while the metal's surface energy, which sets the contact angle and caps the work of adhesion, is the unstrained one.", "A barrier below about 1 eV may be no barrier at all, since r²SCAN's Fermi level stops near its own conduction edge, which lies up to 0.8 eV below HSE06's.", "There is no Hubbard U, and no spin unless the metal is a magnet, so electrons that pass to the oxide's cations are poorly described.", "The film is perfectly ordered, and none of its elements is let gather at a face. Its contact angle is only formal."], "caution": "Some of these results are doubtful; see the notes after them.", "work_of_adhesion_J_per_m2": 2.37, "work_to_part_J_per_m2": 2.37, "work_to_part_before_sides_relax_J_per_m2": 5.86, "work_to_part_by_PET_MAD_J_per_m2": 2.14, "given_back_as_sides_relax_J_per_m2": {"film": 0.51, "ceramic": 2.98}, "contact_angle_degrees": 81, "metal_surface_energy_J_per_m2": 2.05, "ceramic_surface_energy_mean_of_both_faces_J_per_m2": 0.64, "first_layer_above_highest_ceramic_atom_angstrom": 0.81, "first_layer_to_nearest_ceramic_atom": {"Al–O": {"least_angstrom": 1.78, "mean_angstrom": 2.42, "film_atoms": 4, "film_atoms_near_the_least": 2, "near_means_within_angstrom": 0.35}, "Al–W": {"least_angstrom": 3.2, "mean_angstrom": 3.38, "film_atoms": 4, "film_atoms_near_the_least": 3, "near_means_within_angstrom": 0.35}, "Ti–O": {"least_angstrom": 2.02, "mean_angstrom": 2.03, "film_atoms": 4, "film_atoms_near_the_least": 4, "near_means_within_angstrom": 0.35}, "Ti–W": {"least_angstrom": 3.23, "mean_angstrom": 3.24, "film_atoms": 4, "film_atoms_near_the_least": 4, "near_means_within_angstrom": 0.35}}, "in_the_top_angstrom_of_a_cell_of_the_bare_face": "2 O", "area_angstrom2": 54.1, "film_principal_strains": [0.0551, -0.0742], "angle_as_laid_between_film_shortest_in_plane_bond_and_face_shortest_repeat_degrees": 45.6, "k_mesh": [4, 4, 1], "electron_barrier_with_HSE06_edges_eV": -0.08, "ceramic_HSE06_gap_on_its_mesh_eV": 3.1, "barrier_range_over_the_middle_atoms_eV": 1.21, "barrier_definition": "The bulk's HSE06 conduction edge, lined up on the electrostatic potential at the slab's middle atoms, less the slab's r²SCAN+rVV10 Fermi level. The range is the span of those atoms' line-ups. That span is between single sites of a thin, relaxed slab, and isn't the mean's error. In 173 test designs the innermost atoms alone moved the mean by at most about 0.25 eV.", "bulk_HSE06_and_r2SCAN_edges_seconds_on_16_CPUs": 1172, "crystals": ["WO₃ is indexed in P21/c, with a = 7.277 Å, b = 7.432 Å, c = 10.402 Å, β = 132.9°, as DFT relaxed it. It started from the Crystallography Open Database's entry 2106382, which PET-MAD relaxed first.", "TiAl is indexed in P4/mmm, with a = 2.806 Å, c = 4.057 Å, as DFT relaxed it. It started from the Materials Project's entry mp-1953, which PET-MAD relaxed first."], "structure_relaxed_by_PET_MAD": {"cell_angstrom": [[7.277, 0.0, 0.0], [0.0, 7.432, 0.0], [0.0, 0.0, 34.571]], "elements": ["O", "O", "O", "O", "O", "W", "W", "O", "O", "W", "W", "O", "O", "O", "O", "O", "O", "O", "O", "O", "O", "W", "W", "O", "O", "W", "W", "O", "O", "O", "O", "O", "O", "O", "O", "O", "O", "W", "W", "O", "O", "W", "W", "O", "O", "O", "O", "O", "O", "O", "O", "O", "O", "W", "W", "O", "O", "W", "W", "O", "O", "O", "O", "O", "Ti", "Ti", "Ti", "Ti", "Al", "Al", "Al", "Al", "Ti", "Ti", "Ti", "Ti", "Al", "Al", "Al", "Al", "Ti", "Ti", "Ti", "Ti", "Al", "Al", "Al", "Al", "Ti", "Ti", "Ti", "Ti", "Al", "Al", "Al", "Al"], "positions_angstrom": [[2.496, 3.862, 5.516], [5.544, 0.292, 5.5], [6.014, 5.604, 7.262], [0.443, 0.199, 7.166], [0.349, 3.53, 7.195], [5.916, 3.893, 7.898], [2.147, 7.356, 7.901], [2.436, 1.771, 7.266], [1.993, 5.554, 7.687], [2.249, 3.606, 7.164], [5.81, 0.164, 7.158], [4.001, 7.247, 7.718], [4.058, 3.915, 7.767], [5.695, 1.956, 7.661], [6.216, 4.09, 9.584], [1.895, 0.189, 9.588], [6.154, 7.292, 9.467], [1.942, 3.378, 9.484], [2.492, 5.518, 11.187], [4.108, 3.466, 11.165], [4.07, 0.284, 11.188], [2.287, 7.246, 11.736], [5.888, 3.876, 11.767], [6.212, 1.935, 11.24], [5.605, 5.664, 11.728], [5.929, 0.155, 11.164], [2.243, 3.537, 11.184], [0.48, 4.001, 11.773], [0.415, 7.172, 11.783], [2.046, 1.812, 11.741], [2.609, 7.055, 13.41], [5.633, 3.508, 13.427], [2.61, 3.924, 13.506], [5.634, 0.377, 13.523], [6.253, 5.56, 15.102], [0.537, 0.224, 15.281], [0.49, 3.333, 15.107], [5.981, 3.816, 15.451], [2.374, 7.244, 15.458], [2.66, 1.73, 15.156], [2.003, 5.464, 15.629], [2.351, 3.546, 15.168], [5.947, 0.13, 15.196], [4.187, 6.983, 15.535], [4.139, 3.93, 15.73], [5.723, 1.853, 15.752], [6.327, 3.988, 17.327], [2.426, 0.156, 17.348], [5.902, 7.046, 17.375], [2.005, 3.282, 17.363], [2.544, 5.449, 19.03], [4.228, 3.466, 18.986], [4.235, 0.045, 19.829], [2.399, 7.29, 19.152], [6.062, 3.594, 19.097], [6.187, 1.758, 19.01], [5.86, 5.471, 19.808], [6.02, -0.125, 19.1], [2.376, 3.569, 19.049], [0.604, 3.757, 19.847], [0.581, 7.176, 19.224], [2.258, 1.763, 19.818], [2.248, 7.14, 21.226], [5.857, 3.425, 21.172], [9.55, 9.115, 21.838], [7.77, 10.988, 21.861], [11.426, 7.278, 21.879], [5.892, 12.814, 21.825], [8.478, 13.555, 22.264], [6.72, 8.036, 22.19], [10.356, 11.751, 22.195], [12.125, 9.848, 22.25], [6.895, 13.852, 24.456], [12.362, 8.274, 24.466], [8.724, 11.987, 24.466], [10.535, 10.133, 24.46], [9.631, 7.359, 24.447], [7.818, 9.224, 24.336], [11.454, 12.94, 24.337], [5.994, 11.078, 24.437], [8.015, 7.586, 26.763], [6.196, 9.444, 26.763], [9.834, 13.16, 26.763], [11.654, 11.302, 26.763], [10.744, 8.515, 26.763], [8.925, 10.373, 26.763], [12.563, 14.09, 26.763], [7.106, 12.231, 26.763], [9.193, 8.789, 29.071], [7.374, 10.647, 29.071], [11.012, 6.931, 29.071], [5.554, 12.505, 29.071], [8.283, 13.434, 29.071], [6.464, 7.86, 29.071], [10.102, 11.576, 29.071], [11.922, 9.718, 29.071]]}, "structure_relaxed_by_DFT": {"cell_angstrom": [[7.277, 0.0, 0.0], [0.0, 7.432, 0.0], [0.0, 0.0, 34.571]], "elements": ["O", "O", "O", "O", "O", "W", "W", "O", "O", "W", "W", "O", "O", "O", "O", "O", "O", "O", "O", "O", "O", "W", "W", "O", "O", "W", "W", "O", "O", "O", "O", "O", "O", "O", "O", "O", "O", "W", "W", "O", "O", "W", "W", "O", "O", "O", "O", "O", "O", "O", "O", "O", "O", "W", "W", "O", "O", "W", "W", "O", "O", "O", "O", "O", "Ti", "Ti", "Ti", "Ti", "Al", "Al", "Al", "Al", "Ti", "Ti", "Ti", "Ti", "Al", "Al", "Al", "Al", "Ti", "Ti", "Ti", "Ti", "Al", "Al", "Al", "Al", "Ti", "Ti", "Ti", "Ti", "Al", "Al", "Al", "Al"], "positions_angstrom": [[2.496, 3.862, 5.516], [5.544, 0.292, 5.5], [6.014, 5.604, 7.262], [0.443, 0.199, 7.166], [0.349, 3.53, 7.195], [5.916, 3.893, 7.898], [2.147, 7.356, 7.901], [2.436, 1.771, 7.266], [1.993, 5.554, 7.687], [2.249, 3.606, 7.164], [5.81, 0.164, 7.158], [4.001, 7.247, 7.718], [4.058, 3.915, 7.767], [5.695, 1.956, 7.661], [6.216, 4.09, 9.584], [1.895, 0.189, 9.588], [6.154, 7.292, 9.467], [1.942, 3.378, 9.484], [2.492, 5.518, 11.187], [4.108, 3.466, 11.165], [4.07, 0.284, 11.188], [2.287, 7.246, 11.736], [5.888, 3.876, 11.767], [6.212, 1.935, 11.24], [5.605, 5.664, 11.728], [5.929, 0.155, 11.164], [2.243, 3.537, 11.184], [0.48, 4.001, 11.773], [0.415, 7.172, 11.783], [2.046, 1.812, 11.741], [2.609, 7.055, 13.41], [5.633, 3.508, 13.427], [2.61, 3.924, 13.506], [5.634, 0.377, 13.523], [6.264, 5.564, 15.09], [0.531, 0.261, 15.284], [0.49, 3.333, 15.099], [5.983, 3.798, 15.449], [2.357, 7.282, 15.441], [2.679, 1.748, 15.159], [1.982, 5.487, 15.624], [2.357, 3.584, 15.176], [5.932, 0.11, 15.194], [4.167, 6.99, 15.555], [4.142, 3.967, 15.74], [5.698, 1.866, 15.74], [6.356, 4.001, 17.328], [2.41, 0.187, 17.352], [5.913, 7.036, 17.371], [1.992, 3.294, 17.367], [2.662, 5.414, 18.981], [4.242, 3.298, 18.961], [4.247, 0.113, 19.776], [2.415, 7.252, 19.124], [6.076, 3.548, 19.072], [6.31, 1.716, 18.964], [5.752, 5.435, 19.746], [6.056, -0.158, 19.095], [2.401, 3.547, 19.051], [0.612, 3.836, 19.808], [0.594, 6.986, 19.245], [2.15, 1.727, 19.759], [2.265, 7.079, 21.17], [5.852, 3.357, 21.099], [9.512, 9.102, 21.774], [7.784, 10.959, 21.821], [11.455, 7.25, 21.828], [5.852, 12.79, 21.762], [8.478, 13.536, 22.217], [6.746, 8.037, 22.121], [10.379, 11.745, 22.118], [12.119, 9.823, 22.201], [6.926, 13.86, 24.382], [12.405, 8.296, 24.401], [8.768, 12.009, 24.402], [10.565, 10.141, 24.388], [9.664, 7.371, 24.388], [7.84, 9.225, 24.275], [11.476, 12.941, 24.27], [6.026, 11.088, 24.376], [8.059, 7.63, 26.699], [6.239, 9.488, 26.699], [9.878, 13.204, 26.699], [11.697, 11.346, 26.699], [10.787, 8.558, 26.699], [8.968, 10.416, 26.699], [12.606, 14.133, 26.699], [7.149, 12.275, 26.699], [9.236, 8.832, 29.007], [7.417, 10.69, 29.007], [11.055, 6.974, 29.007], [5.598, 12.548, 29.007], [8.326, 13.477, 29.007], [6.507, 7.903, 29.007], [10.146, 11.619, 29.007], [11.965, 9.761, 29.007]]}, "notes_on_the_results": {"known_limit": "The size of a negative barrier is unsure. Such a value says only that this method finds no barrier, with r²SCAN+rVV10's Fermi level above even HSE06's bulk conduction edge. Electrons can then enter the ceramic and bend its bands over 1 to 3 nm, so the value depends on the depth at which it's read, which here is the middle of a thin slab. On TiO₂ and titanates, and less so on NaTaO₃ and WO₃, a negative value may come more from the line-up than from bending, as it depends on which atoms place the edge. Which atoms place the edge correctly wasn't established.", "warnings": ["The ceramic itself would cleave for less than the work of adhesion, at 1.28 J/m².", "By PET-MAD's energies of known phases, these two would react, by 1.02 eV an atom. This is their contact before any new phase has grown."]}, "run_times": ["search of a film's placings with PET-MAD (96 atoms): 123 s on 16 vCPUs (AMD EPYC).", "r²SCAN+rVV10 relaxation of a slab, 6 runs (32 to 96 atoms): 52 to 1,962 s each on 16 vCPUs (AMD EPYC, Intel Xeon).", "r²SCAN+rVV10 levels of a slab (96 atoms): 221 s on 16 vCPUs (Intel Xeon)."]}